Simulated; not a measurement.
{"formula": "Cs5Rb3Br8", "space_group": "R-3m", "property": "electric field gradients and quadrupole couplings", "method": {"name": "r²SCAN+rVV10", "program": "dft", "known_error": "In our tests on 74 crystals, 83 quadrupole couplings of various elements lay typically 10% from the measured ones, and within 25% four times in five, though small ones can be far off."}, "notes": ["The gradients are for atoms at rest. Vzz is the tensor's principal value of largest size. A coupling is the size of eQVzz/h, for the isotope's tabulated quadrupole moment Q (Stone, IAEA, INDC(NDS)-0833, 2021). A site's number counts its element's sites in the structure's order.", "The remaining notes are on the crystal's structure and ground state.", "The gap of a halide in r²SCAN+rVV10 is typically 25 to 35% too narrow, by our tests."], "caution": "Some of these results are doubtful; see the notes after them.", "values": {"sites": {"Cs1": {"Vzz_1e21_V_per_m2": 2.05, "asymmetry": 0.0, "isotope": "133Cs", "quadrupole_coupling_size_MHz": 0.17, "highest_NQR_line_MHz": 0.036}, "Cs2": {"Vzz_1e21_V_per_m2": -2.35, "asymmetry": 0.0, "isotope": "133Cs", "quadrupole_coupling_size_MHz": 0.195, "highest_NQR_line_MHz": 0.042}, "Cs3": {"Vzz_1e21_V_per_m2": -1.56, "asymmetry": 0.86, "isotope": "133Cs", "quadrupole_coupling_size_MHz": 0.129, "highest_NQR_line_MHz": 0.026}, "Rb": {"Vzz_1e21_V_per_m2": -0.65, "asymmetry": 0.99, "isotope": "87Rb", "quadrupole_coupling_size_MHz": 2.11, "highest_NQR_line_MHz": 1.22}, "Br1": {"Vzz_1e21_V_per_m2": -0.13, "asymmetry": 0.0, "Vzz_axis": "along c", "isotope": "79Br", "quadrupole_coupling_size_MHz": 0.974, "highest_NQR_line_MHz": 0.487}, "Br2": {"Vzz_1e21_V_per_m2": -1.68, "asymmetry": 0.08, "Vzz_axis": "towards a neighbouring Cs", "isotope": "79Br", "quadrupole_coupling_size_MHz": 12.5, "highest_NQR_line_MHz": 6.27}}}, "structure": {"cell": {"a": 10.004, "c": 24.611}, "sites": [["Cs", "3a", 0, 0, 0], ["Cs", "3b", 0, 0, 0.5], ["Cs", "9d", 0.5, 0, 0.5], ["Rb", "9e", 0.5, 0, 0], ["Br", "6c", 0, 0, 0.2551], ["Br", "18h", 0.1631, 0.8369, 0.5869]], "relaxed_in": "r²SCAN+rVV10", "starting_structure": "a calculated one from the Alexandria database"}, "ground_state": {"method": "r²SCAN+rVV10", "program": "dft", "energy_above_hull_meV_per_atom": 32, "magnetic_order": "none"}, "notes_on_the_results": {"notes": ["By Löwdin's projections, Br1's p orbital along the axis of Vzz holds 1.87 electrons, and the two across it 1.87 each on average; Br2's p orbital along the axis of Vzz holds 1.83 electrons, and the two across it 1.86 each on average. These counts move charge from anions to cations, so they compare only between sites with like neighbours, and to about 0.03 electron. In our tests an imbalance of under 0.2 electron followed the gradient poorly.", "Where the asymmetry is near 1, Vzz's sign and axis say little."]}, "run_times": {"this_property": ["r²SCAN+rVV10 single point with electric field gradients (16 atoms, 4×4×4 k-mesh): 73 s on 4 vCPUs (Intel Xeon).", "r²SCAN+rVV10 single point (16 atoms, 4×4×4 k-mesh): 82 s on 4 vCPUs (Intel Xeon).", "Together these used 10 vCPU-minutes."]}}